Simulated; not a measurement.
{"formula": "Sr4Bi6Se13", "space_group": "P2_1/m", "property": "relaxed structure and formation energy", "method": {"name": "r²SCAN+rVV10", "program": "dft"}, "notes": ["A learned potential took the relaxation's first steps, and DFT finished it. No distortion of lower symmetry was looked for, except any that an order of spins or orbitals brings, so the crystal may be unstable against one.", "The values with spin–orbit coupling rest on a further run, with no atom moved. All the others leave it out. In our tests on four compounds of Pb, formation energies lay 0.12 eV per atom below measured enthalpies on average without the coupling, and 0.03 below with it.", "The hull is built from a list of measured and predicted phases of these elements, in the same method. Most of those were relaxed by a learned potential and then loosely by DFT, which in a few left the potential's cell as it was.", "Without spin–orbit coupling, which lowers free atoms of Tl, Pb, Bi and Po, the cohesive energy is too high.", "A label such as Sr1 counts that element's sites, in the structure's order.", "The formation energy is relative to fcc Sr (ferromagnetic in r²SCAN+rVV10, unlike the real metal; the moments lower that metal by about 8 meV per Sr atom), rhombohedral Bi and trigonal Se.", "Our list of phases has no other structure of this formula, so none was compared.", "Its band edges weren't searched for again with spin–orbit coupling, so its gap with that may be too wide. Its two gaps alone don't show whether spin–orbit coupling has inverted the bands.", "Without spin–orbit coupling, the gap in r²SCAN+rVV10 of a compound of Pb, Bi or Po can be far wider than the real one, as it is in PbTe and Bi₂Te₃.", "With spin–orbit coupling a gap in r²SCAN+rVV10 is usually too narrow, unless the bands are inverted, so it needn't be nearer the real one than the gap without."], "caution": "Some of these results are doubtful; see the notes after them.", "structure": {"cell": {"a": 17.046, "b": 4.228, "c": 18.516, "beta": 90.63}, "sites": [["Sr", "2e", 0.0109, 0.25, 0.2538], ["Sr", "2e", 0.2702, 0.25, 0.3197], ["Sr", "2e", 0.4846, 0.25, 0.1592], ["Sr", "2e", 0.7426, 0.25, 0.2299], ["Bi", "2e", 0.0836, 0.25, 0.9224], ["Bi", "2e", 0.1066, 0.25, 0.5182], ["Bi", "2e", 0.3296, 0.25, 0.978], ["Bi", "2e", 0.5093, 0.25, 0.619], ["Bi", "2e", 0.6873, 0.25, 0.4554], ["Bi", "2e", 0.8264, 0.25, 0.8806], ["Se", "2e", 0.04, 0.25, 0.0901], ["Se", "2e", 0.1169, 0.25, 0.778], ["Se", "2e", 0.2347, 0.25, 0.6266], ["Se", "2e", 0.2809, 0.25, 0.1392], ["Se", "2e", 0.3768, 0.25, 0.8356], ["Se", "2e", 0.3941, 0.25, 0.461], ["Se", "2e", 0.5698, 0.25, 0.9832], ["Se", "2e", 0.5797, 0.25, 0.3216], ["Se", "2e", 0.6059, 0.25, 0.7363], ["Se", "2e", 0.8005, 0.25, 0.0563], ["Se", "2e", 0.8046, 0.25, 0.5622], ["Se", "2e", 0.858, 0.25, 0.7368], ["Se", "2e", 0.9776, 0.25, 0.4123]], "relaxed_in": "r²SCAN+rVV10", "before_relaxation": {"source": "a measured one from the Crystallography Open Database", "space_group": "P2_1/m", "cell": {"a": 17.037, "b": 4.241, "c": 18.398, "beta": 90.58}, "sites": [["Sr", "2e", 0.0115, 0.25, 0.2521], ["Sr", "2e", 0.2707, 0.25, 0.3212], ["Sr", "2e", 0.4842, 0.25, 0.157], ["Sr", "2e", 0.7436, 0.25, 0.2307], ["Bi", "2e", 0.0832, 0.25, 0.9214], ["Bi", "2e", 0.1068, 0.25, 0.5233], ["Bi", "2e", 0.3289, 0.25, 0.9765], ["Bi", "2e", 0.5081, 0.25, 0.622], ["Bi", "2e", 0.6866, 0.25, 0.4582], ["Bi", "2e", 0.8257, 0.25, 0.8795], ["Se", "2e", 0.0409, 0.25, 0.0912], ["Se", "2e", 0.1145, 0.25, 0.7759], ["Se", "2e", 0.236, 0.25, 0.6276], ["Se", "2e", 0.2809, 0.25, 0.1429], ["Se", "2e", 0.3761, 0.25, 0.8352], ["Se", "2e", 0.3942, 0.25, 0.4596], ["Se", "2e", 0.5704, 0.25, 0.9852], ["Se", "2e", 0.579, 0.25, 0.3181], ["Se", "2e", 0.6068, 0.25, 0.7374], ["Se", "2e", 0.8008, 0.25, 0.0589], ["Se", "2e", 0.8048, 0.25, 0.5617], ["Se", "2e", 0.8602, 0.25, 0.7357], ["Se", "2e", 0.979, 0.25, 0.4107]]}}, "values": {"formation_energy_eV_per_atom": -1.122, "energy_above_hull_meV_per_atom": 0, "cohesive_energy_eV_per_atom": 3.65, "band_gap_eV": 0.68, "gap_is_direct": true, "least_direct_gap_eV": 0.68, "density_g_per_cm3": 6.55, "volume_Å3_per_atom": 29.01, "magnetic_order": "none", "formation_energy_with_spin_orbit_eV_per_atom": -1.054, "band_gap_with_spin_orbit_eV": 0.32, "least_direct_gap_with_spin_orbit_eV": 0.32, "dimensions_of_bonding": 3, "is_polar": false, "nearest_neighbours_Å": {"Bi–Se": 2.71, "Sr–Se": 3.0}, "neighbours": {"Sr1": "6 Se (1 at 3.00, 3 at 3.08 and 2 at 3.09 Å) [SrSe₆ octahedron, angles 86 to 95°]", "Sr2 and Sr4": "8 Se at 3.17 to 3.41 Å", "Sr3": "9 Se at 3.17 to 3.58 Å", "Bi1, Bi2, Bi3 and Bi5": "6 Se at 2.74 to 3.20 Å", "Bi4": "6 Se (5 at 2.71 to 3.07 and 1 at 3.51 Å)", "Bi6": "6 Se at 2.72 to 3.29 Å", "Se1 and Se10": "5 Bi at 2.92 to 3.29 Å and 1 Sr at 3.08 to 3.37 Å", "Se2, Se5, Se9 and Se12": "1 Bi at 2.71 to 2.77 Å and 4 Sr at 3.08 to 3.27 Å", "Se3, Se4 and Se11": "3 Bi at 2.80 to 3.11 Å and 2 Sr at 3.31 to 3.49 Å", "Se6": "5 Bi (2 at 2.97, 2 at 3.07 and 1 at 3.51 Å) and 1 Sr at 3.34 Å", "Se7": "2 Bi at 2.81 Å (98° apart) and 3 Sr (2 at 3.50 and 1 at 3.58 Å)", "Se8": "3 Bi (2 at 2.83 and 1 at 3.07 Å) and 2 Sr at 3.27 and 3.40 Å", "Se13": "3 Bi (2 at 2.87 and 1 at 2.93 Å) and 1 Sr at 3.00 Å"}, "lowest_mixture_of_other_formulas": [{"formula": "Bi2Se3", "space_group": "R-3m", "share_of_atoms": 0.652, "formation_energy_eV_per_atom": -0.439, "structure_is_from": "the Materials Project"}, {"formula": "SrSe", "space_group": "Fm-3m", "share_of_atoms": 0.348, "formation_energy_eV_per_atom": -2.388, "structure_is_from": "the Materials Project"}], "energy_above_that_mixture_meV_per_atom": -6}, "measured": ["Measured at 293 K: a = 17.037 Å, b = 4.241 Å, c = 18.398 Å and β = 90.58° (Revue de Chimie Minerale 22, 631, 1985; COD 1518086). The relaxed volume is 0.4% larger. In the measured cell, the relaxed fractional coordinates put every atom within 0.10 Å of its measured place.", "Measured: volume 28.90 Å³/atom (293 K, diffraction)."], "notes_on_the_results": {"notes": ["With a gap as narrow as this crystal's, r²SCAN+rVV10 can put the wrong valley lowest, as it does in Ge.", "Through its 6 to 9 Se, each Sr shares faces with 0 to 4 Sr and 0 to 1 Bi, edges with 1 to 4 Sr and 4 to 7 Bi, and corners with 4 Sr and 4 to 7 Bi. Through its 6 Se, each Bi shares a face with 0 to 1 Sr, edges with 1 to 4 Sr and 5 to 8 Bi, and corners with 1 to 7 Sr and 0 to 4 Bi (Bi–Se–Bi 174 to 175°).", "The relaxed crystal is itself among the listed phases, one from the Materials Project, and the Materials Project or the COD lists a sample in its space group.", "No moments survive from a start with parallel spins.", "The band gap is direct, at the zone-boundary point k = (0.5, 0, −0.5). The valence bands are as high at the zone-boundary point k = (0.5, 0, 0), to within 0.01 eV. Here k is in the reciprocal axes of the conventional cell."], "on_the_method": {"known_error": "On compounds with a large volume per atom in our tests, it missed measured formation enthalpies by 0.06 eV per atom and volumes by 1.7% on average. Its competing phases and elements may have used any of our builds. Put on one zero, their energies agreed within 0.13 meV per atom in nine of ten, but about one magnetic run in fifty ended in another state."}}, "run_times": {"relaxation_and_ground_state": ["The learned potential PET-MAD, first guess at the structure, which DFT may not use (46 atoms): 24 s on 4 vCPUs (AMD EPYC).", "r²SCAN+rVV10 single point, 3 runs (46 atoms): from 16 s (8 k-points) to 30 s (32 k-points) on 16 vCPUs (AMD EPYC), summing to 67 s.", "r²SCAN+rVV10 relaxation (46 atoms, 8 k-points, 6 steps): 32 s on 16 vCPUs (AMD EPYC).", "r²SCAN+rVV10 single point with band energies, 6 runs (46 atoms, 16 k-points): from 31 s (bands at 10 k-points) to 91 s (bands at 59 k-points) on 16 vCPUs (AMD EPYC), summing to 5.0 min.", "r²SCAN+rVV10+SOC single point with band energies (46 atoms, 8 k-points, bands at 14 k-points): 2.3 min on 16 vCPUs (AMD EPYC).", "Together these used 2.4 vCPU-hours."]}}